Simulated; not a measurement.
{"formula": "InAlP2", "space_group": "P-4m2", "property": "point defect", "of": {"defect": "Mg on In's site"}, "method": {"name": "HSE06 supercell at one k-point, with the atoms relaxed from where r²SCAN left them after a search in PBEsol, and corrected for its size, with r²SCAN's changes of energy in a larger supercell of 96 atoms", "program": "VASP 6.6.1, with our DFT code for the band gap and the permittivities, and pydefect 0.10.1 for the correction", "known_error": "Only two deep acceptors' levels were checked, which were 0.06 and 0.13 eV deeper than measured; those tests had no larger supercell and no relaxation in the hybrid."}, "notes": ["Charges from +1 to −1 were calculated, in a supercell of 48 atoms whose images lie 10.6 Å apart. There, at one mean-value k-point, away from Γ, VASP relaxed eight defect structures with PBEsol, and then, with r²SCAN, the best at each charge that the defect held. A relaxation stops, often at its first step in the second functional, once it is predicted to gain under 4 meV more in the first or 8 meV in the second, and that gain is counted. One that runs out of steps may have up to 50 meV left. The size correction (after Kumagai and Oba) uses a static permittivity of 10.9.", "Only the nearest neighbours are listed, so longer bonds may be left out.", "The remaining notes are on the crystal's structure and ground state.", "The gap in r²SCAN is typically 20 to 30% too narrow, by our tests."], "caution": "Some of these results are doubtful; see the notes after them.", "values": {"host_band_gap_eV": 2.27, "stable_charges": [0, -1], "transition_levels": [{"charges": "0/-1", "above_valence_band_eV": null, "below_conduction_band_eV": null}]}, "structure": {"cell": {"a": 4.017, "c": 5.693}, "sites": [["In", "1a", 0, 0, 0], ["Al", "1c", 0.5, 0.5, 0.5], ["P", "2g", 0, 0.5, 0.2725]], "relaxed_in": "r²SCAN", "starting_structure": "a calculated one, made by putting other elements into a structure from the Materials Project or the Crystallography Open Database and relaxing it with the learned potential PET-OMat"}, "ground_state": {"method": "r²SCAN", "program": "our DFT code", "energy_above_hull_meV_per_atom": 14, "magnetic_order": "none"}, "notes_on_the_results": {"notes": ["VASP then relaxed the perfect cell and three of the defect's structures in HSE06, on the same lattice. The perfect cell's atoms hardly moved. The valence-band top is the perfect cell's highest level, moved by r²SCAN's step from its k-point to the true top, and the gap of 2.3 eV is HSE06's by our DFT code.", "A carrier is widely spread in the hybrid. In so small a cell its exchange with itself and the size correction then make its level too deep, so that isn't settled. In our tests such acceptors came out 0.15 to 0.35 eV deeper than measured.", "With r²SCAN, VASP also relaxed the states that are stable or nearly so in a larger supercell, of 96 atoms whose images lie 13.9 Å apart, and corrected them likewise. That changed their energies by −0.13 eV at 0 and 0.00 eV at −1. HSE06 wasn't run in that cell, and its energies at those charges are given the same changes.", "As the Fermi level rises through the gap, the defect's charge goes from 0 to −1. (0/−1) isn't settled, and came out 0.25 eV above the valence-band top and 2.02 eV below the conduction-band bottom. No positive state was found to be stable in the gap.", "Counting from the valence-band top, the study from r²SCAN's energies, in the same gap, has (0/−1) at 0.07 eV.", "At a charge of −1, it has 4 P at 2.51 Å, where In had 4 P at 2.54 Å. At a charge of 0, with one unpaired electron and 73% of the atoms' spin on four P, it has 4 P at 2.48 to 2.59 Å, where In had 4 P at 2.54 Å.", "At a charge of +1 it can rearrange, but the best such structure that was found misses being stable by 0.59 eV where it comes nearest: it has 4 P at 2.42 to 2.54 Å, where In had 4 P at 2.54 Å, and lies 0.5 Å off the site, and 2 P atoms have moved 0.8 to 0.9 Å off their sites.", "The defect's own relaxation in HSE06 gained 0.01 eV at +1, 0.01 eV at 0 and 0.00 eV at −1. At a charge of 0 a carrier has a wide orbital, which in so small a cell gains up to 0.12 eV too much by exchange with itself, so it may be bound that much less.", "The following capture's numbers are only for information, and aren't settled, since its level isn't. At a charge of 0 the defect can capture an electron from the conduction-band bottom, which frees 2.02 eV. The atoms then move, by 1.3 amu^½ Å in mass-weighted distance, and give 0.19 eV to phonons, so the emission peaks at 1.83 eV. Of that relaxation, 0.05 eV is the correction for the cell's size, mostly for the ions' polarisation beyond it. The motion and its forces are only those within the cell. By the forces that set off that motion, the phonons' mean energy is 36 meV, and so the Huang–Rhys factor is 5.3. That makes the band 0.20 eV wide at half its height in the cold, and 0.25 eV at 300 K. The two states' parabolas cross 4.4 eV up, which is the classical barrier to capture without light. Any error in HSE06's gap passes into these energies.", "The remaining notes are on the crystal's structure and ground state.", "Another structure of this formula, one from Alexandria in space group I-42d, lies 14 meV per atom below the crystal."]}, "run_times": {"this_property": ["Our DFT code, r²SCAN single point (4 atoms, 96 k-points): 8 s on 4 vCPUs (Intel Xeon Platinum 8259CL).", "Our DFT code, HSE06 single point with band energies (4 atoms, 108 k-points, bands at 2 k-points): 9 s on 16 vCPUs (AMD EPYC).", "Our DFT code, r²SCAN single point with band energies (4 atoms, 245 k-points, bands at 4 k-points): 7 s on 4 vCPUs (AMD EPYC 7R43).", "Our DFT code, r²SCAN DFPT Γ-point phonons, permittivity and Born charges with their ground state (4 atoms, 150 k-points, 700-point k-mesh for the density and further k-points of its own for the field's response): 51 s on 4 vCPUs (Intel Xeon).", "pydefect, finite-size charge corrections, 12 runs: 1 to 2 s each on 4 vCPUs (AMD EPYC), summing to 23 s.", "Its runs, timed or not, include those on the perfect crystal, and the semilocal search for the defect's structures."]}}